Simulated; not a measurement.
{"title": "H₂S breaking the Si–O back bond of (*O)₃SiF, on α-cristobalite SiO₂(101) with 4.9 single silanols per nm²", "sort": "cleavage of a back bond", "process": "chemical etching, by neutral molecules or atoms in a vacuum, with no ions, light or solvent", "equation": "(*O)₃SiF + H₂S(g) → (*O)₂SiF(SH) + *OH", "notation": "A star marks an atom that is bound to the rest of the solid, a dot a dangling bond, and (g) one molecule or atom in the gas.", "surface": "α-cristobalite SiO₂(101) with 4.9 single silanols per nm². On the reacting Si atom, F took the place of OH.", "molecules": ["H₂S, hydrogen sulfide"], "series": [{"series": "A molecule breaks one of a surface atom's bonds (the proton's relay: none; the surface: α-cristobalite SiO₂(101) with 4.9 single silanols per nm²; the site: 1; the bond: to *O (a back bond); the atom's end groups: F; the atom's bonds to the solid: 3)", "what_changes": "the etchant", "here": "H₂S"}, {"series": "A molecule breaks one of a surface atom's bonds (the etchant: H₂S; the proton's relay: none; the atom's end groups: F; the atom's bonds to the solid: 3; the kind of bond: one to the solid)", "what_changes": "the surface and its site", "here": "α-cristobalite SiO₂(101) with 4.9 single silanols per nm²; site 1; (*O)₃SiF; bond to *O (a back bond)"}, {"series": "A molecule breaks one of a surface atom's bonds (the etchant: H₂S; the proton's relay: none; the surface: α-cristobalite SiO₂(101) with 4.9 single silanols per nm²; the site: 1; the atom's end groups at first: F; the kind of bond: one to the solid; the earlier steps' gas: HF)", "what_changes": "the number of earlier steps on that atom", "here": "0, (*O)₃SiF, bond to *O (a back bond)"}], "method": {"slab": "The slab was cut from the bulk crystal, with two sheets of tetrahedra. Its lowest layers are held at the bulk's places, and their cut bonds are capped with H. Its top was annealed with the learned potential PET-MAD-S 1.6, and r²SCAN+rVV10 then chose among several forms. For this record DFT relaxed all but the 40 held atoms of the slab's 111 (Si₃₂H₁₅O₆₃F), in a periodic cell of 12.86 by 12.86 Å at 99° (1.63 nm²) that is 22.5 Å high. The cell's sides and the held atoms' places were set beforehand, with our DFT code, another plane-wave PAW code.", "dft": "Plane-wave PAW DFT in VASP 6.6.1, with a cutoff of 500 eV, the Γ point alone, Gaussian smearing of 0.01 eV and a dipole correction. Each gas is one molecule in a box, at the same cutoff. The PAW datasets are VASP's F_GW_new, H_GW, O_GW_new, S_h and Si, whose projectors are applied in real space on slabs. Structures were converged on r²SCAN+rVV10's own forces, to 0.03 eV/Å unless a doubt says otherwise, by our optimiser, in which a learned potential only chooses the next point. Each energy is then a single point from a fresh start, with its total moment held at a whole number. Where a closed shell on a slab had orbitals that polarise easily, or a narrow gap, a start with opposed moments was tried too, and a triplet if that won, if the gap was narrow or, in r²SCAN+rVV10, if one atom had filled and empty levels close together. A molecule with a small gap was tried at other total moments. Other methods began from r²SCAN+rVV10's moments, and on a slab kept an open shell's total. The lowest state is given, and that search can miss a lower one. The values in HSE06-D3(BJ), rev-vdW-DF2 and RPBE are such single points on r²SCAN+rVV10's structures, and not those methods' own minima or saddles. RPBE has no dispersion term, so can put a state that dispersion binds, as it does a large adsorbed molecule, far too high. Short launches in RPBE start each run, seed its spins, and print the charges of r²SCAN+rVV10's orbitals, which they then hold still. Their energies and forces, of which VASP can warn, aren't used. HSE06's exact exchange is on VASP's coarser grid (PRECFOCK = Fast), which by an estimate puts about 1% of such cases off by 0.02 to 0.05 eV, or over 10% of a small value.", "search": "Paths were searched with the potential PET-MAD (PET-MAD-S 1.6, learned from r²SCAN without spin), with D3(BJ) added. From 3 choices of reacting atoms it relaxed 171 poses with the bonds half made, tried to climb from 21 of them to saddles, and drove the bonds from 16 other starts, and found 29 paths, repeats included. 5 of the lowest paths were then tried in DFT. The record gives one that runs downhill from the gas if there is one, and otherwise the lowest, preferring those without side reactions. Each saddle has a negative curvature in DFT, and was followed down on both sides. A lower path, or another reaction altogether, may exist. Any barrier between the gas and the path's start wasn't searched for in DFT. Beside those counts, a second search from 34 new starts, with another learned potential, offered DFT two further paths. The path that is given came from it. The lowest product was also sought by a second search, from new starts.", "clusters": "A value “on a cluster” is the slab's in HSE06-D3(BJ), plus the named method's less HSE06-D3(BJ)'s on H7FO3SSi2, which is cut from each structure around the reacting atoms, with H on its 5 cut bonds. A gas is its own cluster. Those runs are PySCF's, all-electron and scalar-relativistic (X2C), with density fitting and no counterpoise correction. The functionals are in x2c-TZVPPall with added diffuse functions, and the VV10 and rVV10 terms are evaluated on densities that were converged without them. CCSD(T) is on restricted Hartree–Fock orbitals in x2c-TZVPPall, with a frozen core, and without the empty natural orbitals that MP2 and HSE06 hardly fill. MP2 adds those orbitals and the step to x2c-QZVPPall with diffuse functions, without extrapolating. Whatever the cluster leaves out, such as most of a molecule's binding by dispersion, stays the hybrid's. As a test of the cut, the change from r²SCAN+rVV10 to HSE06-D3(BJ) in the barrier differs by 0.00 eV between cluster and slab, or 0% of that value. In six steps of deposition, ωB97M-V's values on a cluster lay a mean 0.07 eV (6%) from its values on the whole slab in our DFT code, mostly binding more, and 0.19 eV (25%) for one adsorption.", "zero_point_terms": "They are harmonic, from the vibrations of 9 atoms at and around the reacting bonds, with all the others held. DFT's are from central differences of 0.03 Å, which soften the turning of an X–H, so that a free H₂'s or HF's reads up to about 200i cm⁻¹. "}, "known_errors": ["Where 17 saddles from the same search were set against experiments, mostly for small molecules on silicon and metals, r²SCAN+rVV10's energy from the gas was off by 0.38 eV on average (70% of their mean size), and too low in 16. Against seven measured activation energies of eliminations from silanes, halodisilanes and germanes in the gas, r²SCAN+rVV10 with zero-point terms was off by 0.18 eV on average (8%), and missed our mark on the changes between like reactions (0.28 eV off, or about 100% of their mean size). On those molecules ωB97M-V (7%) and CCSD(T) (5%) met our marks. The highest step of one atom's removal didn't predict the measured activation energies of eight whole etches of Si and SiO₂, and missed our mark. Three of those, all by halogens or their atoms, had a stage for which no path to a stable product was found, and the other five were off by 0.8 eV on average (about 80%). These checks, and any counts of repeated searches, are from calculations in our DFT code, another code. The quickest 26 of 28 steps that were searched afresh in both codes had the same sort of outcome, though in one a search found only a part of the path. Their r²SCAN+rVV10 barriers and other energies differed by a mean 0.018 eV (under 2%), and by at most 0.05 eV but for two reaction energies (0.13 and 0.28 eV), whose searches probably found different products. The other 2 weren't compared.", "In a random 44 steps with a whole barrier, a harder search from another seed moved that by a mean 0.04 eV (3%), and lowered no highest saddle by over 0.05 eV, but in two it found only a barrier 0.3 or 0.5 eV (5 or 48%) higher. Of eight with a partial or stray path, it lowered one by 1.05 eV (75% of those barriers' mean). Of 11 with no barrier, it gave a saddle in one. ", "Energies are electronic ones, extrapolated to no smearing, with no zero-point, thermal or entropy terms and no spin–orbit coupling. They hold for this slab and coverage, and the slab's size wasn't varied for this case."], "reacting_bonds": {"mechanism_searched": "The reacting Si atom gains SH, and the O atom from which it parts gains H.", "site_and_mechanism": "directly", "bonds_to_form": ["Si81–S112", "O85–H113"], "bonds_to_break": ["S112–H113", "Si81–O85"]}, "outcome": "One saddle was found on the path.", "values": [{"quantity": "barrier", "definition": "The energy of the saddle less that of the adsorbed complex. The path itself starts 0.15 eV above the latter, and no barrier between those two was calculated.", "eV": {"r²SCAN+rVV10": 1.93, "CCSD(T) on a cluster": 2.21, "HSE06-D3(BJ)": 1.94, "rev-vdW-DF2": 1.83, "RPBE": 1.97, "ωB97M-V on a cluster": 2.08}, "agreement": "The slab's 3 methods with dispersion span 0.11 eV, or 6% of r²SCAN+rVV10's value.", "zero_point_term_to_add_eV": {"r²SCAN+rVV10": -0.03}}, {"quantity": "saddle's energy from the gas", "definition": "The energy of the saddle less that of the reactants apart. It's negative where the saddle lies below the gas's level.", "eV": {"r²SCAN+rVV10": 1.45, "CCSD(T) on a cluster": 1.72, "HSE06-D3(BJ)": 1.43, "rev-vdW-DF2": 1.36, "RPBE": 1.79, "ωB97M-V on a cluster": 1.59}, "agreement": "The slab's 3 methods with dispersion agree on the sign, and span 0.09 eV, or 6% of r²SCAN+rVV10's value. RPBE, without dispersion, has the same sign as r²SCAN+rVV10.", "zero_point_term_to_add_eV": {"r²SCAN+rVV10": 0.03}}, {"quantity": "reverse barrier", "definition": "The energy of the saddle less that of the path's end.", "eV": {"r²SCAN+rVV10": 0.35, "CCSD(T) on a cluster": 0.45, "HSE06-D3(BJ)": 0.35, "rev-vdW-DF2": 0.23, "RPBE": 0.12, "ωB97M-V on a cluster": 0.43}, "agreement": "The slab's 3 methods with dispersion span 0.12 eV, or 34% of r²SCAN+rVV10's value.", "zero_point_term_to_add_eV": {"r²SCAN+rVV10": -0.1}}, {"quantity": "adsorption energy", "definition": "The energy of the adsorbed complex less that of the reactants apart. It's negative where the gas binds, before it reacts. Only places near the reacting sites were searched.", "eV": {"r²SCAN+rVV10": -0.48, "CCSD(T) on a cluster": -0.49, "HSE06-D3(BJ)": -0.5, "rev-vdW-DF2": -0.47, "RPBE": -0.18, "ωB97M-V on a cluster": -0.49}, "agreement": "The slab's 3 methods with dispersion agree on the sign, and span 0.03 eV, or 6% of r²SCAN+rVV10's value. RPBE, without dispersion, has the same sign as r²SCAN+rVV10.", "zero_point_term_to_add_eV": {"r²SCAN+rVV10": 0.06}}, {"quantity": "reaction energy", "definition": "The energy of the path's end less that of the reactants apart. It's negative where the step releases energy. The product is the minimum in which this path ends, and may not be the lowest.", "eV": {"r²SCAN+rVV10": 1.1, "CCSD(T) on a cluster": 1.28, "HSE06-D3(BJ)": 1.08, "rev-vdW-DF2": 1.13, "RPBE": 1.67, "ωB97M-V on a cluster": 1.15}, "agreement": "The slab's 3 methods with dispersion agree on the sign, and span 0.05 eV, or 5% of r²SCAN+rVV10's value. RPBE, without dispersion, has the same sign as r²SCAN+rVV10.", "zero_point_term_to_add_eV": {"r²SCAN+rVV10": 0.13}}, {"quantity": "reaction energy to the lowest product found", "definition": "The same equation's energy, to the lowest product of a separate search over sites and conformers, which a learned potential proposed and DFT relaxed. No path to that product was calculated. This case's series take this value. Its route or site: directly. In it O57 is bonded to H113 and Si53; Si81 is bonded to F111, O85, O78 and S112; S112 is bonded to H114 and Si81; H113 is bonded to O57.", "eV": {"r²SCAN+rVV10": 0.35, "HSE06-D3(BJ)": 0.35, "rev-vdW-DF2": 0.34, "RPBE": 0.87}, "agreement": "The slab's 3 methods with dispersion agree on the sign, and span 0.01 eV, or 3% of r²SCAN+rVV10's value. RPBE, without dispersion, has the same sign as r²SCAN+rVV10."}], "rate_constants": {"about": "log₁₀ of rates in s⁻¹ over one saddle at one site, by harmonic transition-state theory. Each takes its method's energies, and r²SCAN+rVV10's quantum vibrations of the atoms that the zero-point terms cover, with those under 50 cm⁻¹ raised to that. The spread is that of the methods with dispersion. It isn't the whole error, since tunnelling, other paths, anharmonic motion and the other atoms' entropy are left out. None is given where a barrier is too low for the theory, or from a molecule that the method binds by under 3kT. They haven't been checked against measurements, and aren't rates of growth or etching.", "tables": [{"of": "From the gas over the saddle. It's for a free site and an ideal gas at 1 Torr, and holds while adsorbed molecules mostly desorb again. None is given where they would mostly fill the site.", "rates": [{"celsius": 25, "log10_per_second": {"r²SCAN+rVV10": -23.0, "CCSD(T) on a cluster": -27.7, "HSE06-D3(BJ)": -22.8, "rev-vdW-DF2": -21.6, "RPBE": -28.8, "ωB97M-V on a cluster": -25.3}, "spread_in_decades": 6.1}, {"celsius": 250, "log10_per_second": {"r²SCAN+rVV10": -12.3, "CCSD(T) on a cluster": -15.0, "HSE06-D3(BJ)": -12.2, "rev-vdW-DF2": -11.5, "RPBE": -15.7, "ωB97M-V on a cluster": -13.7}, "spread_in_decades": 3.5}, {"celsius": 600, "log10_per_second": {"r²SCAN+rVV10": -6.5, "CCSD(T) on a cluster": -8.1, "HSE06-D3(BJ)": -6.4, "rev-vdW-DF2": -6.0, "RPBE": -8.5, "ωB97M-V on a cluster": -7.3}, "spread_in_decades": 2.1}]}, {"of": "From the adsorbed complex over the saddle. The molecule can desorb instead, so this doesn't rank gases by how readily they react.", "rates": [{"celsius": 25, "log10_per_second": {"r²SCAN+rVV10": -20.3, "CCSD(T) on a cluster": -25.1, "HSE06-D3(BJ)": -20.5, "rev-vdW-DF2": -18.7, "RPBE": -21.0, "ωB97M-V on a cluster": -22.8}, "spread_in_decades": 6.4}, {"celsius": 250, "log10_per_second": {"r²SCAN+rVV10": -6.6, "CCSD(T) on a cluster": -9.4, "HSE06-D3(BJ)": -6.7, "rev-vdW-DF2": -5.7, "RPBE": null, "ωB97M-V on a cluster": -8.1}, "spread_in_decades": 3.7}, {"celsius": 600, "log10_per_second": {"r²SCAN+rVV10": 0.6, "CCSD(T) on a cluster": -1.0, "HSE06-D3(BJ)": 0.6, "rev-vdW-DF2": 1.2, "RPBE": null, "ωB97M-V on a cluster": -0.3}, "spread_in_decades": 2.2}]}, {"of": "Backwards from the path's end over the saddle.", "rates": [{"celsius": 25, "log10_per_second": {"r²SCAN+rVV10": 8.2, "CCSD(T) on a cluster": 6.5, "HSE06-D3(BJ)": 8.2, "rev-vdW-DF2": 10.2, "RPBE": null, "ωB97M-V on a cluster": 6.7}, "spread_in_decades": 3.7}, {"celsius": 250, "log10_per_second": {"r²SCAN+rVV10": 10.0, "CCSD(T) on a cluster": 9.0, "HSE06-D3(BJ)": 10.0, "rev-vdW-DF2": 11.1, "RPBE": null, "ωB97M-V on a cluster": 9.2}, "spread_in_decades": 2.1}, {"celsius": 600, "log10_per_second": {"r²SCAN+rVV10": 10.9, "CCSD(T) on a cluster": 10.4, "HSE06-D3(BJ)": 10.9, "rev-vdW-DF2": 11.6, "RPBE": null, "ωB97M-V on a cluster": 10.4}, "spread_in_decades": 1.2}]}]}, "states": {"about": "All of these are r²SCAN+rVV10's, unless a key names another method. An atom's number is its place in the cell, and a bonded neighbour is any atom within about 1.3 times the sum of the covalent radii, which at a saddle can be a mere contact. Energies count from the surface before the step, with any arriving gas far away. An imaginary wavenumber is from DFT's curvature along a direction that the optimiser's model gave, so its size is roughly a lower limit. Stiff vibrations are the harmonic ones above 1300 cm⁻¹, of the atoms around the reacting bonds alone. A slab's gap and edges are those of the whole thin slab at its k-points, surface states and underside included, so they aren't the material's own. Where a molecule has no bound empty level, its LUMO is a state of its box. The dipole is the whole cell's, and is positive where its positive end is on top. Bader's charges are from VASP's smooth valence density, in basins that critic2 found, and in tests lay up to 0.23 e from those of our DFT code (about 6% of Si's, and 10% of H's). ", "in_order": [{"state": "the surface before the step", "is": "a minimum", "lengths_Å": {"Si81–O85": 1.61}, "bonded_neighbours_Å": {"Si81": "F111 1.58, O85 1.61, O57 1.61, O78 1.61", "O85": "Si81 1.61, Si61 1.62"}, "bader_charges_e": {"Si81": 3.26, "O85": -1.62}, "gap_eV": {"r²SCAN+rVV10": 6.68, "HSE06-D3(BJ)": 7.76}, "band_edges_from_the_vacuum_eV": {"r²SCAN+rVV10": {"highest_filled": -8.21, "lowest_empty": -1.53}, "HSE06-D3(BJ)": {"highest_filled": -9.13, "lowest_empty": -1.37}}, "dipole_e_Å": -0.07, "angles_deg": {"Si81–O85–Si61": 141}}, {"state": "the arriving gas", "is": "a molecule of H₂S", "lengths_Å": {"S112–H113": 1.34}, "stiff_vibrations_per_cm": [2692, 2705], "bonded_neighbours_Å": {"S112": "H113 1.34, H114 1.34", "H113": "S112 1.34"}, "bader_charges_e": {"S112": 0.12, "H113": -0.06}, "homo_lumo_gap_eV": {"r²SCAN+rVV10": 6.15, "HSE06-D3(BJ)": 6.45}}, {"state": "the adsorbed complex", "is": "a minimum off the path, the lowest that was found with the gas whole, which may lie at another site", "energy_eV": -0.48, "lengths_Å": {"S112–H113": 1.35, "S112–H102": 2.24, "H113–O97": 2.16}, "stiff_vibrations_per_cm": [2602, 2690], "bonded_neighbours_Å": {"O97": "H101 0.97, Si73 1.63", "H102": "O98 0.98", "S112": "H114 1.34, H113 1.35", "H113": "S112 1.35"}, "bader_charges_e": {"O97": -1.5, "H102": 0.65, "S112": 0.03, "H113": 0.03, "sum over the atoms from the gas": 0.06}, "gap_eV": {"r²SCAN+rVV10": 5.46, "HSE06-D3(BJ)": 6.22}, "dipole_e_Å": -0.14}, {"state": "the path's start", "is": "a minimum", "energy_eV": -0.33, "lengths_Å": {"Si81–S112": 4.08, "O85–H113": 3.29, "S112–H113": 1.34, "Si81–O85": 1.61}}, {"state": "the saddle", "is": "a saddle", "energy_eV": 1.45, "lengths_Å": {"Si81–S112": 2.43, "O85–H113": 1.1, "S112–H113": 1.78, "Si81–O85": 1.79}, "angles_deg": {"H113–S112–Si81": 58, "O85–Si81–S112": 77, "S112–H113–O85": 133, "Si81–O85–H113": 92}, "imaginary_wavenumber_per_cm": 265, "stiff_vibrations_per_cm": [1894, 2675], "bonded_neighbours_Å": {"Si81": "O78 1.62, O57 1.66, O85 1.79, F111 1.63, S112 2.43", "O85": "H113 1.10, Si61 1.68, Si81 1.79", "S112": "H114 1.34, Si81 2.43", "H113": "O85 1.10"}, "bader_charges_e": {"Si81": 3.18, "O85": -1.54, "S112": -0.49, "H113": 0.57, "sum over the atoms from the gas": 0.01}, "gap_eV": {"r²SCAN+rVV10": 5.39, "HSE06-D3(BJ)": 6.08}, "dipole_e_Å": -0.05}, {"state": "the path's end", "is": "a minimum", "energy_eV": 1.1, "lengths_Å": {"Si81–S112": 2.14, "O85–H113": 0.97, "S112–H113": 2.28, "Si81–O85": 2.46}, "stiff_vibrations_per_cm": [2685, 3684], "bonded_neighbours_Å": {"Si81": "O57 1.61, O78 1.62, F111 1.63, S112 2.14", "O85": "H113 0.97, Si61 1.64", "S112": "H114 1.34, Si81 2.14", "H113": "O85 0.97"}, "bader_charges_e": {"Si81": 3.11, "O85": -1.46, "S112": -0.61, "H113": 0.66, "sum over the atoms from the gas": 0.02}, "gap_eV": {"r²SCAN+rVV10": 5.88, "HSE06-D3(BJ)": 6.57}, "dipole_e_Å": 0.04}]}, "structures": {"about": "Positions in Å of the reacting groups and the atoms that hold them, with the vacuum along +z. The minima and saddles are r²SCAN+rVV10's. The slab is periodic in its plane, so two bonded atoms may be printed a cell apart.", "the path's start": "O57 5.31 11.12 11.66; Si61 7.44 14.06 11.86; O78 3.80 13.14 12.40; Si81 5.14 12.31 12.73; O85 6.40 13.29 12.83; F111 4.95 11.65 14.17; S112 3.82 14.62 15.82; H113 4.31 15.07 14.65; H114 4.14 13.35 15.53", "the saddle": "O57 5.45 11.34 11.64; Si61 7.47 14.07 11.82; O78 3.71 13.02 12.43; Si81 5.00 12.21 12.98; O85 6.43 13.29 12.89; F111 4.83 10.91 13.93; S112 4.83 13.54 15.00; H113 6.17 13.77 13.84; H114 5.52 12.73 15.82", "the path's end": "O57 5.43 11.09 11.82; Si61 7.54 14.12 11.78; O78 3.73 12.94 12.51; Si81 4.70 11.78 13.08; O85 6.55 13.39 12.87; F111 3.73 10.57 13.58; S112 5.48 12.17 15.03; H113 7.04 13.07 13.64; H114 5.13 10.98 15.53"}, "run_times": ["search for the lowest product with the learned potential PET-MAD and D3(BJ) (114 atoms): 412 s on 16 vCPUs (Intel Xeon).", "search for the step's paths with the learned potential PET-MAD and D3(BJ) (114 atoms): 2,898 s on 16 vCPUs (AMD EPYC).", "starts for a second search with the learned potential PET-MAD and D3(BJ) (114 atoms): 618 s on 8 vCPUs (AMD EPYC).", "searches for saddles and their ends with a learned potential, and not DFT (114 atoms): 31 s on one shared H100.", "single points on a second search's paths with the learned potential PET-MAD and D3(BJ) (114 atoms): 158 s on 4 vCPUs (AMD EPYC).", "first guesses at the step's saddles with the learned potential PET-MAD and D3(BJ) (114 atoms): 421 s on 16 vCPUs (AMD EPYC).", "relaxations with a learned potential, and not DFT (114 atoms): 55 s on one shared H100.", "checks of the proposed structures with the learned potential PET-MAD and D3(BJ) (114 atoms): 62 s on 8 vCPUs (AMD EPYC).", "single points of a molecule or a capped cluster in HSE06-D3(BJ), ωB97M-V, r²SCAN+rVV10, in a triple-zeta basis, in PySCF, 5 runs (3 to 14 atoms): 10 to 137 s each on 8 vCPUs (Intel Xeon).", "CCSD(T) of a molecule or a capped cluster in a triple-zeta basis, with MP2 in a quadruple-zeta one, in PySCF, 2 runs (3 to 11 atoms): 8 to 152 s each on 8 vCPUs (Intel Xeon).", "CCSD(T) of a molecule or a capped cluster in a triple-zeta basis, with MP2 in a quadruple-zeta one, in PySCF, 3 runs (14 atoms): 215 to 232 s each on 16 vCPUs (AMD EPYC)."]}